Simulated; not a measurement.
{"formula": "K3TiF6", "space_group": "P-1", "property": "magnetic ordering temperature, exchange couplings and magnons", "method": {"name": "r²SCAN+U (U = 1.4 eV on Ti) fit to collinear orders' energies, with a classical Monte Carlo", "program": "The DFT code and UppASD 6.0.2", "known_error": "On oxides and fluorides with a U it was mostly too low, and came within a quarter of the measured ordering temperature for 7 of 9 in our first test but only 1 of 11 in a second, where it gave 0.1 to 2 times the measured one, and it was far too high for a ferromagnetic iodide."}, "notes": ["These values belong to the calculated collinear order, which may well not be the real one, and another order would have others.", "The couplings are from the energies of collinear orders, with the relaxed crystal held. 20 runs were made, in cells of up to 40 atoms. The k-meshes have 16 to 32 points.", "The remaining notes are on the crystal's structure and ground state.", "In our tests on five chlorides and bromides, the gap in r²SCAN with a U was up to 1.5 eV too narrow. We have tested no fluoride, whose gap may be several eV too narrow.", "r²SCAN+U can choose the wrong magnetic order, or give one to a crystal that really has none.", "A U can give moments to a compound with one d electron that really has none, as it does the metal SrVO₃, and VO₂, whose ions really pair."], "caution": "The crystal's structure or ground state is in some doubt; see the notes after the results.", "structure": {"cell": {"a": 6.004, "b": 6.252, "c": 6.123, "alpha": 91.17, "beta": 117.56, "gamma": 119.03}, "sites": [["K", "1a", 0, 0, 0], ["K", "2i", 0.495, 0.2578, 0.7264], ["Ti", "1g", 0, 0.5, 0.5], ["F", "2i", 0.0437, 0.8009, 0.3683], ["F", "2i", 0.0722, 0.6807, 0.8112], ["F", "2i", 0.4453, 0.6572, 0.6806]], "relaxed_in": "r²SCAN+U (U = 1.4 eV on Ti)", "starting_structure": "a calculated one from the Open Quantum Materials Database"}, "values": {"curie_temperature_K": null}, "ground_state": {"method": "r²SCAN+U", "program": "dft", "energy_above_hull_meV_per_atom": 15, "magnetic_order": "ferromagnetic", "kind_of_order_is_decided_in_this_method": false}, "notes_on_the_results": {"notes": ["They are fitted to E = −Σ J e·e over pairs of unit vectors, so a positive J favours parallel spins. There are 7 couplings, out to 8.7 Å, which take in those of longer bonds. Of the couplings, 1 is too small to tell from none, and taken as none. The fit misses the energies by 0.00 meV per spin, where those energies span 0.03 meV per spin. The spins are Ti 1.0 μB, by the orders' net moments.", "No coupling reaches 0.01 meV, so its spins are as good as free, and there are no values.", "The remaining notes are on the crystal's structure and ground state.", "The crystal lies 15 meV per atom above another structure of this formula, one built by analogy with a form of K₃TiCl₆, in space group P2_1/c.", "The magnetic order is undecided, since the lowest states are too close to rank with confidence."]}, "run_times": {"this_property": ["r²SCAN+U single point, 20 runs (spin-polarised): from 6 s (20 atoms, 32 k-points) to 52 s (40 atoms, 18 k-points) on 16 vCPUs, summing to 7.6 min."]}}